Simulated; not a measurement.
{"formula": "CsSF5", "space_group": "P2_1/m", "property": "elastic stiffness", "method": {"name": "r²SCAN, from the stresses under strains of about 1% with the atoms relaxed, at 0 K", "program": "dft", "known_error": "In our tests of r²SCAN on semiconductors and insulators without moments, the bulk modulus was typically 6% from the measured one (167 crystals), and the shear modulus 4%, mostly too high (57)."}, "notes": ["The constants are the independent ones, in Voigt's notation, with x along a and y in the plane of a and b.", "The first three moduli are a polycrystal's, as Hill's means of Reuss's and Voigt's bounds, and they give the sound speeds and the Debye temperature. The hydrostatic bulk modulus is a single crystal's, in the limit of zero pressure. The minimum conductivity is Cahill's estimate of what vibrations alone would carry in the same solid fully disordered, at high temperature, and isn't the crystal's.", "An elastically stable crystal can still have unstable vibrations.", "The remaining notes are on the crystal's structure and ground state.", "The gap of a halide in r²SCAN is typically 25 to 35% too narrow, by our tests."], "caution": "Some of these results are doubtful; see the notes after them.", "values": {"bulk_modulus_GPa": 12.2, "shear_modulus_GPa": 4.4, "young_modulus_GPa": 11.8, "poisson_ratio": 0.34, "elastically_stable": true, "elastic_constants_GPa": {"C11": 13.2, "C12": 11.3, "C13": 9.2, "C22": 19.5, "C23": 8.4, "C33": 24.4, "C44": 5.0, "C55": 3.7, "C66": 8.5, "C15": -0.9, "C25": 1.5, "C35": -4.0, "C46": 1.0}, "density_g_per_cm3": 3.3, "hydrostatic_bulk_modulus_GPa": 11.6, "bulk_modulus_bounds_GPa": [11.6, 12.8], "shear_modulus_bounds_GPa": [3.5, 5.3], "universal_anisotropy_index": 2.7, "bulk_over_shear_modulus": 2.77, "young_moduli_along_x_y_z_GPa": [5.5, 7.9, 14.0], "linear_compressibilities_along_x_y_z_per_TPa": [57.8, 4.61, 23.8], "longitudinal_sound_speed_km_per_s": 2.34, "transverse_sound_speed_km_per_s": 1.15, "mean_sound_speed_km_per_s": 1.3, "debye_temperature_K": 145, "minimum_lattice_thermal_conductivity_W_per_m_K": 0.37}, "structure": {"cell": {"a": 5.216, "b": 6.44, "c": 8.11, "beta": 106.37}, "sites": [["Cs", "2e", 0.1769, 0.25, 0.2967], ["S", "2e", 0.3102, 0.25, 0.8122], ["F", "2e", 1.0001, 0.25, 0.7029], ["F", "4f", 0.2212, 0.0643, 0.9362], ["F", "4f", 0.3381, 0.0512, 0.6624]], "relaxed_in": "r²SCAN", "starting_structure": "a calculated one from the Alexandria database"}, "ground_state": {"method": "r²SCAN", "program": "dft", "energy_above_hull_meV_per_atom": 0, "magnetic_order": "none"}, "notes_on_the_results": {"notes": ["The crystal is so anisotropic that its polycrystal's shear modulus, and what follows from that, is only a rough guide."]}, "run_times": {"this_property": ["r²SCAN relaxation in a fixed cell for the elastic constants, 9 runs (14 atoms, 72 k-points): from 15 s (5 steps) to 27 s (7 steps) on 16 vCPUs (Intel Xeon), summing to 3.0 min."]}}